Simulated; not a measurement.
{"material": "Zr₂Rh on SiGe(001)", "family": "metallic compounds on silicon and germanium", "design": {"semiconductor": "SiGe", "face": "(001)", "contact": "Zr2Rh"}, "name": "Zr₂Rh on SiGe(001)", "semiconductor": "SiGe", "semiconductor_face": "(001)", "contact": "Zr2Rh", "contact_structure": "relaxed from COD 1524522", "contact_space_group": "I4/mcm", "spin": "none, so any magnetic order is left out", "terminating_element": null, "segregated_element": null, "method": "Periodic cells of alternating semiconductor and contact, each with two interfaces and its own orientation of the contact, which takes the strain. The learned potential PET-MAD chose each cell's endings and arrangement. Our DFT code then relaxed all but the semiconductor's middle in r²SCAN (PAW, 480 eV). A barrier joins r²SCAN's Fermi level to the bulk's HSE06 band edges through the electrostatic potential in that middle, with spin–orbit coupling in the valence edge. It and the interface energy are means of the cell's two interfaces. The interface energy is against the bulk semiconductor and the strained contact, whose strain energy is the learned potential's, at the chemical potentials given, and against the pure element for any added atoms. A relaxation has settled once its forces are under 0.12 eV/Å and the next step promises under 0.03 eV, or once they are under 0.35 eV/Å and two steps have gained under 0.03 eV.", "check_against_measurements": {"summary": "This method failed its comparison with measurements on such contacts. Against published barriers of 12 compound contacts on Si and Ge, half of them sputtered nitrides and most with one reading, it was 0.30 eV off (root mean square). The difference between two contacts was 0.36 eV off, which is worse than the 0.26 eV of predicting none, and had the right sign in only 7 of 18 pairs that differ by 0.2 eV or more. Three of the nitrides, including the worst miss, had an amorphous layer at the interface, which the calculation lacks, but it fails without them too. SiGe and interface energies are unchecked. So these values are this method's, and aren't known to be a real contact's.", "properties": {}}, "notes": ["every interface is clean and at 0 K; the search lets the outer 3 to 4 Å of each crystal mix, which for a reactive metal can take up most or all of the contact, as that may be only 11 Å thick", "the search is short and can miss the lowest arrangement, and the barriers have no image lowering or band bending", "the k-mesh is shifted to leave out the zone's centre, so states at a band's very edge aren't sampled; a negative barrier means that the Fermi level lies in the band, and its size is rough", "VASP supplied the band edges' small steps from the k-mesh to the true extrema, and the spin–orbit shift", "SiGe is an ordered crystal, which stands for the alloy with equal parts"], "caution": "Some of these results are doubtful; see the notes after them.", "electron_barrier_eV": 0.53, "hole_barrier_eV": 0.5, "hse06_band_gap_eV": 1.03, "interface_energy_J_per_m2": -0.52, "values_are": "means over the cells", "cells_without_a_result": 0, "barrier_standard_error_eV": 0.12, "barrier_standard_error_is": "from these cells' scatter", "chemical_potentials_against_the_elements_eV": {"Si": 0.01, "Ge": 0.01, "Zr": -0.44, "Rh": -0.9}, "cells": [{"contact_face": "(110)", "contact_strains_percent": [0.7, -2.0], "area_angstrom2": 76.9, "formula": "Ge40Rh18Si46Zr43", "electron_barrier_eV": 0.65, "hole_barrier_eV": 0.38, "interface_energy_J_per_m2": -0.46, "rough_electron_barriers_at_the_semiconductors_upper_and_lower_faces_from_the_field_in_its_middle_eV": [0.49, 0.81], "k_mesh": [6, 2, 1], "largest_force_eV_per_angstrom": 0.112, "relaxation_settled": true, "thickest_mixed_layer_angstrom": 3.1, "contact_atoms": 61, "contact_atoms_over_3.6_angstrom_from_the_semiconductors": 30, "structure_from_the_learned_potential": {"lattice_angstrom": [[3.921, 3.921, 0.0], [-11.762, 7.841, 0.0], [-0.398, 2.658, 38.951]], "species": ["Zr", "Zr", "Zr", "Rh", "Rh", "Rh", "Rh", "Rh", "Rh", "Zr", "Zr", "Zr", "Si", "Si", "Si", "Zr", "Zr", "Zr", "Si", "Si", "Zr", "Zr", "Si", "Ge", "Zr", "Zr", "Ge", "Ge", "Ge", "Ge", "Si", "Si", "Si", "Si", "Si", "Ge", "Ge", "Ge", "Ge", "Ge", "Si", "Si", "Si", "Si", "Si", "Ge", "Ge", "Ge", "Ge", "Ge", "Si", "Si", "Si", "Si", "Si", "Ge", "Ge", "Ge", "Ge", "Ge", "Si", "Si", "Si", "Si", "Si", "Ge", "Ge", "Ge", "Ge", "Ge", "Si", "Si", "Si", "Si", "Si", "Ge", "Ge", "Ge", "Ge", "Ge", "Si", "Si", "Si", "Si", "Si", "Ge", "Ge", "Ge", "Ge", "Ge", "Si", "Si", "Si", "Si", "Si", "Ge", "Ge", "Si", "Ge", "Ge", "Si", "Si", "Ge", "Zr", "Zr", "Zr", "Zr", "Zr", "Zr", "Si", "Si", "Zr", "Zr", "Zr", "Rh", "Rh", "Rh", "Rh", "Rh", "Rh", "Zr", "Zr", "Zr", "Zr", "Zr", "Zr", "Zr", "Zr", "Zr", "Zr", "Zr", "Zr", "Rh", "Rh", "Rh", "Rh", "Rh", "Rh", "Zr", "Zr", "Zr", "Zr", "Zr", "Zr", "Zr", "Zr", "Zr"], "cartesian_positions_angstrom": [[-3.472, 6.0, -16.578], [-8.987, 7.343, -16.485], [1.585, 4.453, -16.159], [-4.228, 8.584, -15.819], [-2.763, 3.136, -15.893], [-0.904, 5.196, -15.826], [-7.693, 11.747, -15.57], [-9.652, 9.792, -15.505], [-6.19, 6.624, -15.544], [-5.293, 4.218, -14.789], [-6.864, 9.133, -14.7], [-0.449, 2.566, -14.14], [-2.571, 4.752, -14.146], [-8.072, 6.305, -14.041], [-10.145, 8.128, -13.721], [-4.047, 7.134, -13.626], [0.188, 5.757, -13.392], [2.754, 3.277, -12.957], [-8.129, 8.406, -12.294], [-1.706, 7.381, -12.127], [-6.353, 6.121, -11.843], [-5.697, 9.787, -11.804], [0.263, 3.711, -11.634], [-1.613, 1.944, -11.508], [-3.156, 4.64, -11.534], [-10.714, 8.946, -11.11], [-4.035, 7.646, -10.922], [-0.485, 5.897, -10.434], [-8.252, 10.261, -10.293], [-8.028, 7.448, -10.013], [-5.138, 5.896, -9.246], [-6.08, 9.92, -9.069], [-1.161, 1.928, -9.036], [-2.59, 5.858, -9.014], [1.375, 2.001, -8.672], [-5.792, 7.828, -7.743], [-1.927, 3.903, -7.714], [-1.953, 7.882, -7.756], [1.95, 4.032, -7.609], [-9.865, 7.83, -7.479], [-0.068, -0.016, -6.168], [-3.88, 7.889, -6.274], [-7.772, 7.823, -6.276], [-0.024, 3.98, -6.25], [-3.921, 3.854, -6.311], [0.0, 1.96, -4.852], [-7.841, 5.881, -4.852], [-7.841, 9.802, -4.852], [0.0, 5.881, -4.852], [-3.921, 5.881, -4.852], [-5.881, 9.802, -3.465], [-1.96, 5.881, -3.465], [-5.881, 5.881, -3.465], [1.96, 1.96, -3.465], [-1.96, 1.96, -3.465], [-9.802, 7.841, -2.079], [-5.881, 3.921, -2.079], [-5.881, 7.841, -2.079], [1.96, 3.921, -2.079], [-1.96, 3.921, -2.079], [-3.921, 7.841, -0.693], [0.0, 3.921, -0.693], [-3.921, 3.921, -0.693], [-7.841, 7.841, -0.693], [0.0, 0.0, -0.693], [-7.841, 5.881, 0.693], [0.0, 5.881, 0.693], [-3.921, 5.881, 0.693], [-7.841, 9.802, 0.693], [0.0, 1.96, 0.693], [-1.96, 5.881, 2.079], [1.96, 1.96, 2.079], [-1.96, 1.96, 2.079], [-5.881, 5.881, 2.079], [-5.881, 9.802, 2.079], [-5.881, 3.921, 3.465], [1.96, 3.921, 3.465], [-1.96, 3.921, 3.465], [-5.881, 7.841, 3.465], [-9.802, 7.841, 3.465], [0.0, 3.921, 4.852], [-7.841, 7.841, 4.852], [0.0, 0.0, 4.852], [-3.921, 3.921, 4.852], [-3.921, 7.841, 4.852], [0.047, 5.893, 6.284], [-7.868, 9.762, 6.243], [-0.009, 2.006, 6.207], [-3.798, 5.86, 6.229], [-7.921, 5.881, 6.26], [-5.842, 5.78, 7.439], [-1.897, 2.057, 7.687], [1.919, 2.013, 7.621], [-1.87, 5.756, 7.739], [-5.978, 9.748, 7.768], [-10.747, 7.945, 8.906], [-6.045, 7.518, 8.93], [2.401, 4.009, 8.925], [-1.894, 7.853, 8.91], [-1.532, 3.881, 9.301], [-3.925, 8.313, 10.337], [-3.773, 4.004, 10.322], [-9.419, 10.006, 10.598], [-8.483, 7.336, 10.536], [-6.616, 9.413, 10.646], [-5.324, 5.99, 11.439], [0.546, 4.093, 11.422], [-0.069, 0.786, 11.516], [-2.128, 6.46, 11.437], [-6.945, 7.664, 12.705], [-10.079, 7.081, 12.779], [-2.794, 3.383, 12.749], [-4.147, 8.796, 12.971], [-9.046, 9.831, 13.246], [-0.142, 2.809, 13.655], [1.847, 4.786, 13.663], [-3.358, 5.98, 13.775], [-5.346, 4.019, 13.792], [-6.552, 9.292, 14.442], [-8.486, 7.304, 14.538], [-0.747, 5.317, 14.514], [-5.766, 6.486, 14.771], [0.416, 0.36, 14.877], [1.332, 3.311, 16.209], [-5.092, 9.717, 16.603], [-3.728, 4.422, 16.151], [-1.644, 2.349, 16.196], [-8.301, 9.041, 16.551], [-2.874, 7.512, 16.134], [-11.358, 8.122, 17.93], [-5.937, 6.675, 17.898], [-0.762, 5.376, 17.7], [1.716, 4.819, 18.686], [-8.639, 7.396, 18.739], [-3.324, 6.013, 18.472], [-0.24, 2.865, 18.697], [-6.682, 9.349, 18.73], [-5.267, 4.062, 18.472], [-2.75, 3.449, 19.477], [-9.394, 10.064, 19.456], [-3.96, 8.638, 19.393], [-0.653, 1.215, 21.048], [-7.031, 7.812, 20.979], [-1.858, 6.541, 20.789], [0.21, 4.268, 21.109], [-10.19, 6.937, 21.011], [-4.885, 5.677, 20.919]]}, "structure_relaxed_in_r2scan": {"lattice_angstrom": [[3.921, 3.921, 0.0], [-11.762, 7.841, 0.0], [-0.295, 2.652, 38.885]], "species": ["Zr", "Zr", "Zr", "Rh", "Rh", "Rh", "Rh", "Rh", "Rh", "Zr", "Zr", "Zr", "Si", "Si", "Si", "Zr", "Zr", "Zr", "Si", "Si", "Zr", "Zr", "Si", "Ge", "Zr", "Zr", "Ge", "Ge", "Ge", "Ge", "Si", "Si", "Si", "Si", "Si", "Ge", "Ge", "Ge", "Ge", "Ge", "Si", "Si", "Si", "Si", "Si", "Ge", "Ge", "Ge", "Ge", "Ge", "Si", "Si", "Si", "Si", "Si", "Ge", "Ge", "Ge", "Ge", "Ge", "Si", "Si", "Si", "Si", "Si", "Ge", "Ge", "Ge", "Ge", "Ge", "Si", "Si", "Si", "Si", "Si", "Ge", "Ge", "Ge", "Ge", "Ge", "Si", "Si", "Si", "Si", "Si", "Ge", "Ge", "Ge", "Ge", "Ge", "Si", "Si", "Si", "Si", "Si", "Ge", "Ge", "Si", "Ge", "Ge", "Si", "Si", "Ge", "Zr", "Zr", "Zr", "Zr", "Zr", "Zr", "Si", "Si", "Zr", "Zr", "Zr", "Rh", "Rh", "Rh", "Rh", "Rh", "Rh", "Zr", "Zr", "Zr", "Zr", "Zr", "Zr", "Zr", "Zr", "Zr", "Zr", "Zr", "Zr", "Rh", "Rh", "Rh", "Rh", "Rh", "Rh", "Zr", "Zr", "Zr", "Zr", "Zr", "Zr", "Zr", "Zr", "Zr"], "cartesian_positions_angstrom": [[-3.505, 5.987, -16.63], [-8.985, 7.365, -16.523], [1.557, 4.402, -16.068], [-4.233, 8.611, -15.823], [-2.826, 3.078, -15.829], [-0.946, 5.127, -15.788], [-7.707, 11.709, -15.49], [-9.676, 9.743, -15.39], [-6.207, 6.625, -15.577], [-5.277, 4.21, -14.771], [-6.858, 9.14, -14.753], [-0.507, 2.528, -14.054], [-2.602, 4.712, -14.109], [-8.072, 6.341, -14.049], [-10.247, 8.175, -13.608], [-4.063, 7.123, -13.722], [0.086, 5.718, -13.333], [2.739, 3.223, -12.925], [-8.125, 8.346, -12.299], [-1.777, 7.39, -12.134], [-6.343, 6.12, -11.867], [-5.717, 9.772, -11.836], [0.302, 3.65, -11.588], [-1.651, 1.941, -11.491], [-3.288, 4.646, -11.481], [-10.754, 8.882, -11.007], [-4.062, 7.692, -11.014], [-0.554, 5.882, -10.452], [-8.242, 10.162, -10.311], [-8.031, 7.36, -10.015], [-5.1, 5.878, -9.24], [-6.082, 9.86, -9.081], [-1.135, 1.944, -9.037], [-2.559, 5.842, -8.955], [1.457, 2.064, -8.656], [-5.787, 7.803, -7.735], [-1.916, 3.883, -7.685], [-1.943, 7.884, -7.74], [1.954, 4.082, -7.567], [-9.837, 7.826, -7.535], [-0.029, -0.011, -6.176], [-3.878, 7.89, -6.266], [-7.771, 7.817, -6.273], [-0.02, 3.977, -6.219], [-3.915, 3.855, -6.295], [0.0, 1.96, -4.852], [-7.841, 5.881, -4.852], [-7.841, 9.802, -4.852], [0.0, 5.881, -4.852], [-3.921, 5.881, -4.852], [-5.881, 9.802, -3.465], [-1.96, 5.881, -3.465], [-5.881, 5.881, -3.465], [1.96, 1.96, -3.465], [-1.96, 1.96, -3.465], [-9.802, 7.841, -2.079], [-5.881, 3.921, -2.079], [-5.881, 7.841, -2.079], [1.96, 3.921, -2.079], [-1.96, 3.921, -2.079], [-3.921, 7.841, -0.693], [0.0, 3.921, -0.693], [-3.921, 3.921, -0.693], [-7.841, 7.841, -0.693], [0.0, 0.0, -0.693], [-7.841, 5.881, 0.693], [0.0, 5.881, 0.693], [-3.921, 5.881, 0.693], [-7.841, 9.802, 0.693], [0.0, 1.96, 0.693], [-1.96, 5.881, 2.079], [1.96, 1.96, 2.079], [-1.96, 1.96, 2.079], [-5.881, 5.881, 2.079], [-5.881, 9.802, 2.079], [-5.881, 3.921, 3.465], [1.96, 3.921, 3.465], [-1.96, 3.921, 3.465], [-5.881, 7.841, 3.465], [-9.802, 7.841, 3.465], [0.0, 3.921, 4.852], [-7.841, 7.841, 4.852], [0.0, 0.0, 4.852], [-3.921, 3.921, 4.852], [-3.921, 7.841, 4.852], [0.028, 5.893, 6.284], [-7.856, 9.764, 6.238], [-0.017, 2.004, 6.211], [-3.817, 5.863, 6.223], [-7.919, 5.878, 6.263], [-5.844, 5.787, 7.447], [-1.92, 2.058, 7.685], [1.934, 2.032, 7.604], [-1.906, 5.775, 7.726], [-5.966, 9.738, 7.748], [-10.729, 7.976, 8.927], [-6.016, 7.546, 8.943], [2.437, 4.008, 8.927], [-1.925, 7.869, 8.934], [-1.593, 3.893, 9.289], [-3.938, 8.326, 10.392], [-3.809, 3.98, 10.339], [-9.427, 9.981, 10.632], [-8.457, 7.357, 10.557], [-6.618, 9.458, 10.642], [-5.339, 6.023, 11.482], [0.527, 4.119, 11.414], [-0.084, 0.812, 11.542], [-2.141, 6.46, 11.453], [-6.93, 7.728, 12.736], [-10.085, 7.107, 12.788], [-2.835, 3.389, 12.815], [-4.143, 8.833, 13.027], [-9.087, 9.907, 13.283], [-0.157, 2.796, 13.599], [1.807, 4.799, 13.643], [-3.41, 5.987, 13.747], [-5.38, 4.018, 13.747], [-6.565, 9.349, 14.486], [-8.502, 7.375, 14.541], [-0.791, 5.327, 14.517], [-5.78, 6.545, 14.852], [0.389, 0.399, 14.89], [1.279, 3.338, 16.193], [-5.0, 9.688, 16.594], [-3.796, 4.486, 16.128], [-1.703, 2.381, 16.097], [-8.325, 9.093, 16.557], [-2.857, 7.498, 16.168], [-11.377, 8.187, 17.919], [-5.857, 6.649, 17.912], [-0.772, 5.339, 17.611], [1.681, 4.819, 18.646], [-8.631, 7.43, 18.669], [-3.244, 5.899, 18.531], [-0.288, 2.879, 18.636], [-6.69, 9.411, 18.658], [-5.184, 3.966, 18.503], [-2.742, 3.366, 19.588], [-9.4, 10.086, 19.452], [-3.912, 8.606, 19.338], [-0.603, 1.201, 21.039], [-6.943, 7.797, 20.898], [-1.856, 6.495, 20.797], [0.285, 4.222, 21.085], [-10.145, 6.951, 20.93], [-4.871, 5.624, 20.902]]}}, {"contact_face": "(110)", "contact_strains_percent": [4.0, -5.1], "area_angstrom2": 76.9, "formula": "Ge40Rh19Si44Zr38", "electron_barrier_eV": 0.42, "hole_barrier_eV": 0.62, "interface_energy_J_per_m2": -0.57, "depth_of_the_deepest_atom_whose_bonding_differs_from_the_bulks_angstrom": 4.1, "k_mesh": [6, 2, 1], "largest_force_eV_per_angstrom": 0.112, "relaxation_settled": true, "thickest_mixed_layer_angstrom": 3.9, "contact_atoms": 57, "contact_atoms_over_3.6_angstrom_from_the_semiconductors": 24, "structure_from_the_learned_potential": {"lattice_angstrom": [[3.921, 3.921, 0.0], [-11.762, 7.841, 0.0], [-4.077, 1.794, 36.79]], "species": ["Zr", "Zr", "Zr", "Rh", "Rh", "Rh", "Rh", "Rh", "Rh", "Zr", "Zr", "Zr", "Si", "Si", "Si", "Ge", "Si", "Zr", "Zr", "Ge", "Zr", "Ge", "Si", "Zr", "Zr", "Ge", "Ge", "Rh", "Si", "Si", "Zr", "Si", "Si", "Ge", "Ge", "Ge", "Ge", "Ge", "Si", "Si", "Si", "Si", "Si", "Ge", "Ge", "Ge", "Ge", "Ge", "Si", "Si", "Si", "Si", "Si", "Ge", "Ge", "Ge", "Ge", "Ge", "Si", "Si", "Si", "Si", "Si", "Ge", "Ge", "Ge", "Ge", "Ge", "Si", "Si", "Si", "Si", "Si", "Ge", "Ge", "Ge", "Ge", "Ge", "Si", "Si", "Si", "Si", "Si", "Ge", "Ge", "Ge", "Ge", "Ge", "Si", "Si", "Si", "Si", "Si", "Ge", "Ge", "Ge", "Ge", "Ge", "Zr", "Zr", "Si", "Si", "Si", "Si", "Si", "Zr", "Zr", "Zr", "Rh", "Rh", "Rh", "Rh", "Rh", "Rh", "Zr", "Zr", "Zr", "Zr", "Zr", "Zr", "Zr", "Zr", "Zr", "Zr", "Zr", "Zr", "Rh", "Rh", "Rh", "Rh", "Rh", "Rh", "Zr", "Zr", "Zr", "Zr", "Zr", "Zr", "Zr", "Zr", "Zr"], "cartesian_positions_angstrom": [[2.64, 3.56, -15.682], [-7.989, 6.131, -15.739], [-2.825, 4.705, -15.53], [-5.358, 5.407, -14.946], [-6.586, 10.71, -14.884], [-6.098, 8.028, -14.834], [-0.86, 6.752, -14.715], [-0.241, 4.05, -14.568], [0.68, 1.546, -14.514], [-3.528, 7.458, -13.925], [-8.433, 8.657, -13.608], [-2.524, 2.13, -13.511], [1.893, 3.298, -13.251], [-5.281, 9.618, -13.209], [-6.707, 6.283, -13.192], [-1.889, 5.276, -12.98], [-0.128, 2.522, -12.42], [-11.253, 7.611, -12.312], [-4.62, 4.746, -12.043], [-3.222, 7.392, -11.251], [-5.974, 7.886, -11.124], [-8.649, 7.023, -11.069], [-0.097, 6.045, -10.686], [1.613, 3.838, -10.678], [-1.741, 3.81, -10.7], [-8.059, 9.629, -10.468], [-0.055, 1.559, -10.11], [-2.344, 6.061, -9.342], [-4.65, 5.928, -9.364], [-6.022, 9.885, -9.11], [-7.254, 5.254, -9.244], [1.938, 1.842, -8.838], [-2.234, 1.959, -8.854], [-5.835, 7.713, -7.836], [-1.996, 4.185, -7.726], [-1.754, 7.718, -7.657], [1.895, 3.891, -7.515], [-9.803, 7.743, -7.505], [-0.019, 0.005, -6.197], [-3.866, 7.874, -6.345], [-7.739, 7.815, -6.28], [-0.104, 3.921, -6.239], [-3.842, 3.914, -6.212], [0.0, 1.96, -4.852], [-7.841, 5.881, -4.852], [-7.841, 9.802, -4.852], [0.0, 5.881, -4.852], [-3.921, 5.881, -4.852], [-5.881, 9.802, -3.465], [-1.96, 5.881, -3.465], [-5.881, 5.881, -3.465], [1.96, 1.96, -3.465], [-1.96, 1.96, -3.465], [-9.802, 7.841, -2.079], [-5.881, 3.921, -2.079], [-5.881, 7.841, -2.079], [1.96, 3.921, -2.079], [-1.96, 3.921, -2.079], [-3.921, 7.841, -0.693], [0.0, 3.921, -0.693], [-3.921, 3.921, -0.693], [-7.841, 7.841, -0.693], [0.0, 0.0, -0.693], [-7.841, 5.881, 0.693], [0.0, 5.881, 0.693], [-3.921, 5.881, 0.693], [-7.841, 9.802, 0.693], [0.0, 1.96, 0.693], [-1.96, 5.881, 2.079], [1.96, 1.96, 2.079], [-1.96, 1.96, 2.079], [-5.881, 5.881, 2.079], [-5.881, 9.802, 2.079], [-5.881, 3.921, 3.465], [1.96, 3.921, 3.465], [-1.96, 3.921, 3.465], [-5.881, 7.841, 3.465], [-9.802, 7.841, 3.465], [0.0, 3.921, 4.852], [-7.841, 7.841, 4.852], [0.0, 0.0, 4.852], [-3.921, 3.921, 4.852], [-3.921, 7.841, 4.852], [0.059, 5.889, 6.243], [-7.827, 9.777, 6.271], [0.034, 1.975, 6.208], [-3.946, 5.867, 6.215], [-7.884, 5.891, 6.264], [1.951, 1.979, 7.611], [-5.904, 5.822, 7.61], [-1.962, 5.826, 7.571], [-1.86, 1.962, 7.672], [-5.904, 9.789, 7.762], [-2.18, 7.779, 8.966], [-10.225, 8.027, 9.108], [-5.881, 7.626, 9.097], [2.21, 3.818, 9.087], [-1.962, 3.994, 9.154], [0.116, 5.874, 9.539], [-5.86, 9.739, 10.636], [0.365, 3.178, 10.986], [-3.68, 7.751, 10.985], [-8.533, 8.75, 11.002], [-5.068, 4.217, 11.122], [-1.923, 2.41, 11.318], [-0.26, 0.179, 11.443], [-6.71, 6.624, 11.748], [-1.748, 5.22, 11.924], [-4.243, 5.964, 12.588], [1.776, 2.08, 12.635], [-3.653, 3.284, 12.726], [1.031, 4.676, 12.726], [-9.373, 7.308, 12.827], [-4.873, 8.594, 12.915], [-7.404, 9.315, 13.493], [-2.312, 7.901, 13.647], [-0.827, 2.731, 13.694], [2.17, 3.627, 14.932], [-3.127, 4.812, 15.036], [-0.146, 5.741, 15.054], [-10.5, 8.42, 14.981], [-5.305, 7.0, 15.108], [-8.288, 6.172, 15.127], [-0.958, 2.741, 16.637], [-7.462, 9.19, 16.614], [-2.263, 7.905, 16.687], [-3.596, 3.345, 17.43], [1.693, 2.042, 17.265], [-4.864, 8.558, 17.435], [1.033, 4.662, 17.34], [-9.453, 7.251, 17.357], [-4.231, 5.948, 17.478], [-1.622, 5.319, 18.174], [3.62, 4.005, 18.025], [-6.809, 6.58, 18.195], [-2.405, 2.327, 19.727], [-9.006, 8.766, 19.628], [-3.755, 7.404, 19.879], [0.595, 3.158, 19.637], [-6.006, 9.592, 19.691], [-4.662, 4.438, 19.895]]}, "structure_relaxed_in_r2scan": {"lattice_angstrom": [[3.921, 3.921, 0.0], [-11.762, 7.841, 0.0], [-4.018, 1.817, 36.689]], "species": ["Zr", "Zr", "Zr", "Rh", "Rh", "Rh", "Rh", "Rh", "Rh", "Zr", "Zr", "Zr", "Si", "Si", "Si", "Ge", "Si", "Zr", "Zr", "Ge", "Zr", "Ge", "Si", "Zr", "Zr", "Ge", "Ge", "Rh", "Si", "Si", "Zr", "Si", "Si", "Ge", "Ge", "Ge", "Ge", "Ge", "Si", "Si", "Si", "Si", "Si", "Ge", "Ge", "Ge", "Ge", "Ge", "Si", "Si", "Si", "Si", "Si", "Ge", "Ge", "Ge", "Ge", "Ge", "Si", "Si", "Si", "Si", "Si", "Ge", "Ge", "Ge", "Ge", "Ge", "Si", "Si", "Si", "Si", "Si", "Ge", "Ge", "Ge", "Ge", "Ge", "Si", "Si", "Si", "Si", "Si", "Ge", "Ge", "Ge", "Ge", "Ge", "Si", "Si", "Si", "Si", "Si", "Ge", "Ge", "Ge", "Ge", "Ge", "Zr", "Zr", "Si", "Si", "Si", "Si", "Si", "Zr", "Zr", "Zr", "Rh", "Rh", "Rh", "Rh", "Rh", "Rh", "Zr", "Zr", "Zr", "Zr", "Zr", "Zr", "Zr", "Zr", "Zr", "Zr", "Zr", "Zr", "Rh", "Rh", "Rh", "Rh", "Rh", "Rh", "Zr", "Zr", "Zr", "Zr", "Zr", "Zr", "Zr", "Zr", "Zr"], "cartesian_positions_angstrom": [[2.608, 3.55, -15.684], [-8.079, 6.13, -15.744], [-2.873, 4.711, -15.569], [-5.434, 5.388, -14.903], [-6.646, 10.698, -14.827], [-6.142, 8.012, -14.829], [-0.825, 6.751, -14.682], [-0.26, 4.048, -14.491], [0.711, 1.532, -14.478], [-3.581, 7.446, -13.941], [-8.454, 8.671, -13.56], [-2.441, 2.164, -13.532], [1.925, 3.337, -13.223], [-5.343, 9.592, -13.169], [-6.763, 6.283, -13.178], [-1.944, 5.301, -12.988], [-0.044, 2.45, -12.384], [-11.246, 7.542, -12.187], [-4.685, 4.674, -12.09], [-3.286, 7.23, -11.281], [-6.006, 7.816, -11.08], [-8.651, 6.974, -11.013], [-0.061, 6.046, -10.735], [1.612, 3.865, -10.625], [-1.716, 3.799, -10.714], [-8.115, 9.562, -10.429], [-0.038, 1.541, -10.096], [-2.322, 6.031, -9.339], [-4.626, 5.871, -9.394], [-6.054, 9.927, -9.118], [-7.292, 5.13, -9.288], [1.921, 1.82, -8.787], [-2.198, 1.976, -8.831], [-5.848, 7.658, -7.89], [-1.972, 4.191, -7.715], [-1.74, 7.697, -7.668], [1.914, 3.895, -7.508], [-9.802, 7.722, -7.467], [-0.018, 0.003, -6.177], [-3.852, 7.885, -6.353], [-7.732, 7.827, -6.269], [-0.084, 3.915, -6.232], [-3.835, 3.918, -6.215], [0.0, 1.96, -4.852], [-7.841, 5.881, -4.852], [-7.841, 9.802, -4.852], [0.0, 5.881, -4.852], [-3.921, 5.881, -4.852], [-5.881, 9.802, -3.465], [-1.96, 5.881, -3.465], [-5.881, 5.881, -3.465], [1.96, 1.96, -3.465], [-1.96, 1.96, -3.465], [-9.802, 7.841, -2.079], [-5.881, 3.921, -2.079], [-5.881, 7.841, -2.079], [1.96, 3.921, -2.079], [-1.96, 3.921, -2.079], [-3.921, 7.841, -0.693], [0.0, 3.921, -0.693], [-3.921, 3.921, -0.693], [-7.841, 7.841, -0.693], [0.0, 0.0, -0.693], [-7.841, 5.881, 0.693], [0.0, 5.881, 0.693], [-3.921, 5.881, 0.693], [-7.841, 9.802, 0.693], [0.0, 1.96, 0.693], [-1.96, 5.881, 2.079], [1.96, 1.96, 2.079], [-1.96, 1.96, 2.079], [-5.881, 5.881, 2.079], [-5.881, 9.802, 2.079], [-5.881, 3.921, 3.465], [1.96, 3.921, 3.465], [-1.96, 3.921, 3.465], [-5.881, 7.841, 3.465], [-9.802, 7.841, 3.465], [0.0, 3.921, 4.852], [-7.841, 7.841, 4.852], [0.0, 0.0, 4.852], [-3.921, 3.921, 4.852], [-3.921, 7.841, 4.852], [0.057, 5.891, 6.244], [-7.823, 9.781, 6.271], [0.029, 1.97, 6.231], [-3.947, 5.876, 6.197], [-7.893, 5.883, 6.259], [1.957, 1.972, 7.625], [-5.902, 5.807, 7.592], [-1.982, 5.835, 7.543], [-1.882, 1.981, 7.678], [-5.894, 9.775, 7.749], [-2.149, 7.78, 8.981], [-10.172, 7.993, 9.126], [-5.893, 7.622, 9.095], [2.187, 3.825, 9.095], [-2.122, 4.095, 9.176], [0.127, 5.851, 9.556], [-5.905, 9.699, 10.663], [0.401, 3.209, 10.95], [-3.646, 7.728, 10.966], [-8.532, 8.691, 11.022], [-5.044, 4.217, 11.14], [-1.881, 2.417, 11.28], [-0.246, 0.142, 11.458], [-6.715, 6.618, 11.791], [-1.681, 5.229, 11.914], [-4.204, 5.969, 12.557], [1.773, 2.07, 12.557], [-3.602, 3.291, 12.73], [1.036, 4.692, 12.701], [-9.377, 7.287, 12.836], [-4.788, 8.613, 12.872], [-7.368, 9.287, 13.526], [-2.26, 7.902, 13.67], [-0.835, 2.713, 13.688], [2.193, 3.594, 14.898], [-3.105, 4.818, 15.045], [-0.136, 5.718, 15.028], [-10.477, 8.421, 14.959], [-5.275, 7.057, 15.072], [-8.21, 6.22, 15.1], [-0.948, 2.742, 16.562], [-7.423, 9.209, 16.556], [-2.224, 7.922, 16.642], [-3.622, 3.349, 17.419], [1.682, 2.045, 17.242], [-4.79, 8.584, 17.426], [1.055, 4.674, 17.235], [-9.431, 7.264, 17.299], [-4.159, 5.966, 17.445], [-1.607, 5.287, 18.16], [3.637, 4.001, 18.006], [-6.758, 6.624, 18.147], [-2.402, 2.32, 19.64], [-8.964, 8.77, 19.558], [-3.726, 7.413, 19.834], [0.603, 3.155, 19.539], [-5.992, 9.593, 19.63], [-4.625, 4.453, 19.888]]}}], "notes_on_the_results": {"notes": ["the chemical potentials given are in the middle of the range that the two crystals allow; the search could add or remove atoms at those, as if from a reservoir, and the interface energy includes what that gained; had the two crystals been their only source, with pure elements left over, the same cells would give about −0.4 J/m², or less if those elements reacted in turn", "in all of its cells the two crystals have mixed, so the interface isn't abrupt: the barrier there is that of the mixed layer found, and not of the contact's own crystal and face, and the interface energy includes the heat of that reaction, as far as this thin cell and short search let it go"]}, "run_times": ["structure search with the learned potential PET-MAD, 3 runs (141 to 147 atoms): 584 to 911 s each on 16 vCPUs (AMD EPYC).", "r²SCAN relaxation in our DFT code, 2 runs (141 to 147 atoms): 301 to 381 s each on 16 vCPUs (AMD EPYC).", "r²SCAN single point in our DFT code (147 atoms): 776 s on 16 vCPUs (AMD EPYC).", "r²SCAN single point in our DFT code (141 atoms): 209 s on 16 vCPUs (AMD EPYC)."]}